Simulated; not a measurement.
{"formula": "TiCr2", "space_group": "P6_3/mmc", "property": "relaxed structure and ground state", "method": {"name": "vdW-DF3-opt2", "program": "VASP 6.6.1", "in_general": "The crystal is relaxed with density functional theory in VASP, a plane-wave PAW code, using vdW-DF3-opt2, a nonlocal van der Waals functional, with spin. DFT starts from a learned potential's guess (PET-MAD or PET-OMat) where that lies near the starting structure, and from the starting structure too where the guess goes far. A few collinear magnetic orders are tried wherever a moment survives, and the relaxation keeps the starting symmetry unless such an order lowers it. All this is at 0 K, for perfectly ordered crystals, without zero-point energy, spin–orbit coupling or a Hubbard U. VASP gives the energies, forces and stresses, and our own optimiser moves the atoms and the cell, with the stress corrected for the finite cutoff."}, "structure": {"cell": {"a": 4.843, "c": 7.764}, "sites": [["Ti", "4f", "1/3", "2/3", 0.0605], ["Cr", "2a", 0, 0, 0], ["Cr", "6h", 0.8301, 0.6602, 0.25]], "relaxed_in": "vdW-DF3-opt2", "starting_structure": "a measured one from the Crystallography Open Database", "before_relaxation": {"space_group": "P6_3/mmc", "cell": {"a": 4.932, "c": 8.005}, "sites": [["Ti", "4f", "1/3", "2/3", 0.0625], ["Cr", "2a", 0, 0, 0], ["Cr", "6h", 0.833, 0.666, 0.25]]}}, "values": {"volume_Å3_per_atom": 13.14, "density_g_per_cm3": 6.4, "formation_energy_eV_per_atom": -0.089, "band_gap_eV": 0.0, "magnetic_order": "none"}, "measured": ["Measured at an unlisted temperature: a = 4.932 Å and c = 8.005 Å (Dopovidi Akademii Nauk Ukrains'koi RSR, Seriya A: Fiziko-Tekhnichni ta Matematichni Nauki, page 837, 1970; COD 1525361). The relaxed volume is 6.5% smaller. In the measured cell, the relaxed fractional coordinates put every atom within 0.03 Å of its measured place."], "notes_on_the_results": {"notes": ["Relaxed TiCr₂: space group P6_3/mmc, 12 atoms in the primitive cell, 13.14 Å³ per atom, 6.40 g/cm³", "Neighbours: Ti has 12 Cr (3 at 2.77, 6 at 2.83 and 3 at 2.84 Å) and 4 Ti (1 at 2.94 and 3 at 2.95 Å). Cr1 has 6 Cr at 2.41 Å and 6 Ti at 2.84 Å [icosahedron]. Cr2 has 6 Cr (2 at 2.37, 2 at 2.41 and 2 at 2.47 Å) and 6 Ti (2 at 2.77 and 4 at 2.83 Å) [icosahedron].", "Formation energy: −0.089 eV per atom, from ω-Ti (space group P6/mmm; vdW-DF3-opt2 puts this form 12 meV per atom lower than hcp Ti) and antiferromagnetic bcc Cr (space group Im-3m).", "Magnetism: no moments. No lower state came from starting with parallel or opposed spins.", "Band gap (vdW-DF3-opt2): none, so it is a metal. The density of states at the Fermi level, averaged over about 0.1 eV, is 0.60 per eV per atom."]}, "run_times": {"this_calculation": ["VASP, vdW-DF3-opt2 single point, 15 runs (12 atoms): from 95 s (48 k-points, spin-polarised, light settings) to 8.8 min (196 k-points, spin-polarised, light settings) on 16 vCPUs, summing to 68 min.", "VASP, vdW-DF3-opt2 single point, 5 runs (24 atoms, 96 k-points, spin-polarised, light settings): 10 to 30 min each on 32 vCPUs, summing to 85 min.", "The learned potential PET-OMat, finite-difference Hessian to precondition DFT's relaxation, 2 runs (12 atoms): 10 to 12 s each on 4 vCPUs (AMD EPYC).", "VASP, vdW-DF3-opt2 relaxation, 2 runs (12 atoms, 3 steps): 5.7 min (144 k-points) and 6.7 min (320 k-points) on 16 vCPUs (AMD EPYC).", "VASP, vdW-DF3-opt2 single point with band energies (12 atoms, 320 k-points, bands at 88 k-points): 10 min on 16 vCPUs (AMD EPYC).", "Together these used 70 vCPU-hours."]}}